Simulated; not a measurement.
{"formula": "MoS2", "space_group": "R3m", "property": "phonon-limited carrier mobility", "of": {"carriers": "electrons"}, "method": {"name": "Iterated Boltzmann equation with all phonons and electron–phonon matrix elements in PBEsol at the structure given, dipoles and quadrupoles included, on bands that our own script fitted to HSE06's, with spin–orbit coupling in the bands but not in the permittivities", "program": "ABINIT 10.8.3, and our DFT code for HSE06's bands", "known_error": "It leaves out defects, dopants, polarons and two-phonon scattering, and our tests, in which ten mobilities came out 0.7 to 3.2 times those measured, had no run so far from convergence. None of those ten was across layers, where GaSe's electrons got 5 to 6.5 times their measured mobility."}, "notes": ["The conductivity mass is the harmonic mean over three axes.", "Values without an axis are means over directions."], "caution": "Some of these results are doubtful; see the notes after them.", "structure": {"cell": {"a": 3.175, "c": 18.585}, "sites": [["Mo", "3a", 0, 0, 0], ["S", "3a", 0, 0, 0.2497], ["S", "3a", 0, 0, 0.417]], "relaxed_in": "r²SCAN+rVV10", "starting_structure": "a measured one from the Crystallography Open Database"}, "values": {"drift_mobility_300K_cm2_per_V_s": 200, "drift_mobility_by_axis_300K_cm2_per_V_s": {"a": 300, "c": 4.7}, "weighted_mobility_300K_cm2_per_V_s": 860, "diffusion_coefficient_300K_cm2_per_s": 5.2, "momentum_relaxation_time_300K_fs": 74, "acoustic_branches_share_of_resistance_to_nearest_5_percent": null, "conductivity_mass_300K_in_electron_masses": 0.64, "conductivity_mass_by_axis_300K_in_electron_masses": {"a": 0.43, "c": 13}, "density_of_states_mass_of_all_valleys_300K_in_electron_masses": 2.6, "effective_density_of_states_300K_1e19_per_cm3": 11, "modelled_seebeck_coefficient_at_1e18_per_cm3_300K_microvolt_per_K": -560, "modelled_highest_power_factor_300K_microwatt_per_cm_K2": 84, "electronic_permittivity": 11.0, "static_permittivity": 11.1}, "ground_state": {"method": "r²SCAN+rVV10", "program": "our DFT code", "energy_above_hull_meV_per_atom": 0, "magnetic_order": "none"}, "notes_on_the_results": {"notes": ["The mobility isn't shown to be converged with the carriers' mesh of wavevectors.", "Its two meshes differ by a factor of 1.5 or more, so the mobility and what follows from it may be far off.", "The power factor isn't converged with the carriers' mesh of wavevectors.", "Of the electrons, 96% lie in six valleys near k = (0.34, 0.32, 0.5) in the cell's reciprocal vectors and 4% in six valleys near k = (0.18, 0.18, 0) in the cell's reciprocal vectors (57 meV further from the gap). HSE06 can misplace one valley against another by 0.1 eV, which could change the mobility severalfold. The valleys' places and number are PBEsol's.", "The acoustic phonons (the three lowest branches) cause about 40% of the resistance, as found by a run with them alone.", "The permittivities are PBEsol's, with its gap widened by 0.54 eV, as much as HSE06 widens it between PBEsol's edges. The atoms' motion adds next to nothing to the permittivity, so the optical phonons set up almost no electric field.", "The Seebeck coefficient and the power factor are from a model with these carriers alone, in which the conductivity is a power of the energy, fitted to the Boltzmann equation's solution. The power factor is the highest within the doping that the model covers, at about 10²⁰ per cm³. The model leaves out scattering by dopants, screening by their carriers, and phonon drag. In our tests on 19 samples of seven crystals, within the doping that it covers, it gave 0.3 to 1.4 times the measured Seebeck coefficients, and typically 0.8 times. It gave 1.2 to 6 times four measured power factors. With a third as many wavevectors the power factor is 198% higher, so it isn't converged and is probably too high.", "With PBEsol's own bands (conductivity mass 0.87 mₑ) and electronic permittivity (12.3), the mobility would be about 0.78 times as high. On PBEsol's own bands the main kind of valley holds only 10% of the electrons, so the result rests on HSE06's offsets between the valleys. With a third as many wavevectors for the carriers, the mobility is 346% higher, so the value isn't converged. That is for the mean. The coarser mesh gives 1,400 in the basal plane and 8.8 along c, so the mobility isn't converged in any direction. That coarser mesh, or one like it, gave the acoustic phonons' share and the values on PBEsol's own bands, which may be far off, so the share isn't among the values.", "The phonon that bends the layers is hard to interpolate, and its speed wasn't corrected, so the scattering by it may be wrong.", "The remaining notes are on the crystal's structure and ground state.", "At its size, the gap in r²SCAN+rVV10 is typically 20 to 40% too narrow, by our tests, and can be under half the real one."]}, "run_times": {"this_property": ["ABINIT, PBEsol search for band valleys with its ground state (3 atoms, bands with spin–orbit coupling): 11 min on 32 vCPUs (AMD EPYC).", "ABINIT, PBEsol DFPT electron–phonon coupling with its ground state and iterative Boltzmann mobilities (3 atoms, 5×5×5 q-mesh, k-meshes up to 36×36×36 near the band edge, bands with spin–orbit coupling): 4.6 h on 60 vCPUs (AMD EPYC)."]}}